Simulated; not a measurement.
{"formula": "YSc5Pd4", "space_group": "P4/mmm", "property": "magnetic ground state among collinear orders", "method": {"name": "r²SCAN", "program": "dft", "known_error": "On metals with no moment on V to Ni or in an f shell in our tests, it told rightly whether a magnet has a net moment or is an antiferromagnet in 4 of 7, gave moments to 7 of 18 that have no magnetic order, and made weak magnets' moments several times too large. Its competing phases and elements may have used any of our builds. Put on one zero, their energies agreed within 0.13 meV per atom in nine of ten, but about one magnetic run in fifty ended in another state."}, "notes": ["The moments are spins alone, and a site's is that within a sphere whose radius is about 0.4 of its atom's shortest bond.", "A label such as Sc2 counts that element's sites, in the structure's order."], "caution": "Some of these results are doubtful; see the notes after them.", "values": {"magnetic_order": "antiferromagnetic", "kind_of_order_is_decided_in_this_method": true, "net_moment_μB_per_formula_unit": 0.0, "site_moments_μB": {"Sc2": [0.14, -0.14]}, "list_of_orders": [{"order": "the ground state's order", "energy_meV_per_magnetic_atom": -14.9}, {"order": "parallel spins (0.3 μB on Y)", "energy_meV_per_magnetic_atom": 0}, {"order": "spins opposed in all of the Y–Y pairs at 18.31 Å (0.2 μB on Y)", "energy_meV_per_magnetic_atom": 0.3}, {"order": "no moments", "energy_meV_per_magnetic_atom": 7.3}]}, "structure": {"cell": {"a": 3.314, "c": 18.256}, "sites": [["Y", "1a", 0, 0, 0], ["Sc", "1d", 0.5, 0.5, 0.5], ["Sc", "2h", 0.5, 0.5, 0.1427], ["Sc", "2h", 0.5, 0.5, 0.3204], ["Pd", "2g", 0, 0, 0.2307], ["Pd", "2g", 0, 0, 0.4099]], "relaxed_in": "r²SCAN", "starting_structure": "a calculated one from the Alexandria database"}, "ground_state": {"method": "r²SCAN", "program": "dft", "energy_above_hull_meV_per_atom": 65}, "notes_on_the_results": {"notes": ["By their coarse meshes of k-points, the list's energies can be several meV off.", "Spins are opposed in half of the Sc2–Sc2 pairs at 3.31 Å and in all at 4.69 Å. The spins form alternating (100) layers, 3.3 Å apart. DFT often gives a metal weak moments that the real one lacks, so this one's may not be real.", "This is the lowest state found from eight collinear starts. The list's distances and energies, per magnetic atom, are from rougher runs with fewer k-points, on the structure relaxed from parallel spins. With the two compared states relaxed and with the full k-points, this state lies 13.4 meV per magnetic atom below parallel spins. Most of the moment lies outside the spheres of the atoms that count as magnetic, so these energies aren't couplings between those atoms' spins. The atoms that count as magnetic here are 2/5 of the Sc.", "In its magnetic order, a distortion strains the crystal by up to 0.2%, which is averaged out in the structure that is given."]}}